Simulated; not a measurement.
{"formula": "KFe(SO4)2", "space_group": "C2/m", "property": "lattice thermal conductivity", "of": {"temperature_K": 600}, "method": {"name": "the phonons' Boltzmann equation by relaxation times, with three-phonon and isotope scattering but none by spins, and wave-like tunnelling between branches, on forces from r²SCAN+U", "program": "The DFT code and phono3py 4.13, with our own scripts for the force constants", "known_error": "In our tests near 300 K, some in PBEsol, crystals that were too anharmonic for this method or had imaginary modes came out at 0.3 to 4 times the measured value."}, "notes": ["An element's sites are numbered in the order in which the structure lists them.", "Wavevectors q are in the reciprocal axes of the conventional cell.", "The remaining notes are on the crystal's structure and ground state.", "In our tests on oxides, the gap in r²SCAN with a U missed measured ones by 0.5 eV on average, and was about as often too wide as too narrow.", "r²SCAN+U can choose the wrong magnetic order, or give one to a crystal that really has none."], "caution": "Some of these results are doubtful; see the notes after them.", "structure": {"cell": {"a": 8.153, "b": 5.19, "c": 7.867, "beta": 95.31}, "sites": [["K", "2a", 0, 0, 0], ["Fe", "2c", 0, 0, 0.5], ["S", "4i", 0.372, 0, 0.7025], ["O", "4i", 0.2398, 0, 0.5605], ["O", "4i", 0.3128, 0, 0.8702], ["O", "8j", 0.0232, 0.2676, 0.317]], "relaxed_in": "r²SCAN+U (U = 2.5 eV on Fe)", "starting_structure": "a measured one from the Crystallography Open Database"}, "values": {"conductivity_W_per_m_K": null}, "ground_state": {"method": "r²SCAN+U", "program": "dft", "energy_above_hull_meV_per_atom": 0, "magnetic_order": "antiferromagnetic"}, "notes_on_the_results": {"notes": ["The conductivity isn't settled, since the fitted force constants give imaginary phonons, among them one of 23i cm⁻¹ at q = (1, 0, 1/2) (in the Brillouin zone of C2/m), with 68% of its kinetic energy on O (56% on O3 and 10% on O2) and 30% on K, so the crystal may be unstable at 0 K in this method, though the error from the fit or the k-points can be as large in a soft mode.", "With the imaginary modes simply left out, phono3py gives 1.2 W/(m K) at 600 K, as a mean over directions, with principal values from 0.69 to 1.7. That is by relaxation times and tunnelling, and without four-phonon scattering. It may be far off, and counts as no value. In our test in DFT, five real crystals with modes of up to 110i cm⁻¹ came out at 0.3 to 1.9 times their measured conductivities.", "The forces are those of the antiferromagnetic state that was calculated, at 0 K. Its spins then have less symmetry than the crystal, so the fit averages the force constants over their domains, and misses the harmonic forces by 0.4%. Heat that the spins carry is left out, and so is their scattering of phonons. That scattering would lower the lattice's part, above all where the spins are disordered. In our test at 300 K, MnF₂, MnO and MnTe, and NiO and Fe₂O₃ with a U, came out at 0.7 to 1.4 times their measured conductivities, but Cr₂O₃ at 3.4 times.", "In its harmonic spectrum, by frozen waves, a mode at Γ or on the zone's boundary is too soft, beside the calculation's noise, to be sure of its frequency or that it's real."]}, "run_times": {"this_property": ["Drawing of randomly displaced supercells: 2 s on 4 vCPUs (AMD EPYC).", "r²SCAN+U single point, 62 runs (spin-polarised): from 11 s (72 atoms, 3 k-points) to 44 s (120 atoms, 4 k-points) on 16 vCPUs (AMD EPYC), summing to 24 min.", "PBEsol+U single point, 2 runs (24 atoms, spin-polarised): 8 s (32 k-points) and 16 s (120 k-points) on 16 vCPUs (AMD EPYC).", "PBEsol+U relaxation (24 atoms, 32 k-points, spin-polarised, 7 steps): 15 s on 16 vCPUs (AMD EPYC).", "PBEsol+U single point with band energies, 2 runs (24 atoms, 120 k-points, spin-polarised): 36 s (bands at 132 k-points) and 36 s (bands at 77 k-points) on 16 vCPUs (AMD EPYC).", "PBEsol+U DFPT permittivity and Born charges with their ground state (24 atoms, 48 k-points, further k-points of its own for the field's response, spin-polarised): 95 s on 16 vCPUs (AMD EPYC).", "phono3py, harmonic phonons, after a fit of force constants to given forces (12 atoms, 630 q-points): 2.0 min on 16 vCPUs (AMD EPYC).", "phono3py, phonon Boltzmann transport by relaxation times with three-phonon scattering, after a fit of force constants to given forces (12 atoms, 630 q-points): 4.8 min on 16 vCPUs (AMD EPYC).", "Together these used 9.2 vCPU-hours."]}}